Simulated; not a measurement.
{"formula": "Sc5ZrAs6", "space_group": "C2/m", "property": "electric field gradients and quadrupole couplings", "method": {"name": "r²SCAN", "program": "dft", "known_error": "In our tests on 74 crystals, 83 quadrupole couplings of various elements lay typically 10% from the measured ones, and within 25% four times in five, though small ones can be far off."}, "notes": ["The gradients are for atoms at rest. Vzz is the tensor's principal value of largest size. A coupling is the size of eQVzz/h, for the isotope's tabulated quadrupole moment Q (Stone, IAEA, INDC(NDS)-0833, 2021). A site's number counts its element's sites in the structure's order."], "caution": "Some of these results are doubtful; see the notes after them.", "values": {"sites": {"Sc1": {"Vzz_1e21_V_per_m2": -0.35, "asymmetry": 0.57, "isotope": "45Sc", "quadrupole_coupling_size_MHz": 1.86, "highest_NQR_line_MHz": 0.385}, "Sc2": {"Vzz_1e21_V_per_m2": -0.2, "asymmetry": 0.21, "isotope": "45Sc", "quadrupole_coupling_size_MHz": 1.04, "highest_NQR_line_MHz": 0.222}, "Sc3": {"Vzz_1e21_V_per_m2": -0.2, "asymmetry": 0.09, "isotope": "45Sc", "quadrupole_coupling_size_MHz": 1.07, "highest_NQR_line_MHz": 0.229}, "Zr": {"Vzz_1e21_V_per_m2": 0.15, "asymmetry": 0.29, "isotope": "91Zr", "quadrupole_coupling_size_MHz": 0.625, "highest_NQR_line_MHz": 0.184}, "As1": {"Vzz_1e21_V_per_m2": 0.32, "asymmetry": 0.36, "Vzz_axis": "along b", "isotope": "75As", "quadrupole_coupling_size_MHz": 2.38, "highest_NQR_line_MHz": 1.22}, "As2": {"Vzz_1e21_V_per_m2": -0.31, "asymmetry": 0.39, "Vzz_axis": "at 38° to its shortest bond (to Sc)", "isotope": "75As", "quadrupole_coupling_size_MHz": 2.32, "highest_NQR_line_MHz": 1.19}}}, "structure": {"cell": {"a": 6.698, "b": 11.593, "c": 6.694, "beta": 109.48}, "sites": [["Sc", "2a", 0, 0, 0], ["Sc", "4g", 0, 0.3334, 0], ["Sc", "4h", 0, 0.1667, 0.5], ["Zr", "2d", 0, 0.5, 0.5], ["As", "4i", 0.2499, 0, 0.75], ["As", "8j", 0.2499, 0.1667, 0.2497]], "relaxed_in": "r²SCAN", "starting_structure": "a calculated one from the Alexandria database"}, "ground_state": {"method": "r²SCAN", "program": "dft", "energy_above_hull_meV_per_atom": 0, "magnetic_order": "none"}, "notes_on_the_results": {"notes": ["At As1, a coarser mesh of k-points changes the gradient by 7%.", "At As2, a coarser mesh of k-points changes the gradient by 8%.", "By Löwdin's projections, As1's p orbital along the axis of Vzz holds 1.38 electrons, and the two across it 1.37 each on average; As2's p orbital along the axis of Vzz holds 1.37 electrons, and the two across it 1.37 each on average. These counts move charge from anions to cations, so they compare only between sites with like neighbours, and to about 0.03 electron. In our tests an imbalance of under 0.2 electron followed the gradient poorly.", "At Sc1, Sc2, Sc3 and Zr, a coarser mesh of k-points may change the gradient by up to a quarter, or by 0.04 × 10²¹ V/m² where it is small."]}, "run_times": {"this_property": ["r²SCAN single point with electric field gradients, 2 runs (12 atoms): 15 s (448 k-points) and 29 s (900 k-points) on 16 vCPUs (AMD EPYC).", "r²SCAN single point (12 atoms, 448 k-points): 22 s on 16 vCPUs (AMD EPYC).", "Together these used 18 vCPU-minutes."]}}